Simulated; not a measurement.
{"formula": "Nb3SBrCl6", "space_group": "P3m1", "property": "refractive index and optical absorption", "method": {"name": "r²SCAN+rVV10 by independent particles, moved to HSE06's gap, without excitons, local fields, phonons or spin–orbit coupling", "program": "dft", "known_error": "In our tests on 54 crystals with direct gaps over 1.2 eV, it missed the refractive index measured below the gap by 3% on average, while Abbe numbers were about a quarter too high, and absorption near the edge was often only half the measured."}, "notes": ["Local fields would lower the index and the absorption most for light polarised perpendicular to its layers. In our tests on four layered semiconductors, that index less the one within the layers was 0.2 to 0.6 too high, so a large birefringence may be half the real one, and a small one many times too small or of the wrong sign.", "The onsets share the error of HSE06's gap. We have no test on such crystals, and in our tests on other compounds of early transition metals HSE06 was usually wider than the measured gap, mostly an edge of absorption, by 0.4 to 1.0 eV."], "caution": "The crystal's structure or ground state is in some doubt; see the notes after the results.", "structure": {"cell": {"a": 6.861, "c": 6.086}, "sites": [["Nb", "3d", 0.1375, 0.8625, 0], ["S", "1a", 0, 0, 0.287], ["Br", "1b", "1/3", "2/3", 0.7493], ["Cl", "3d", 0.5002, 0.4998, 0.2174], ["Cl", "3d", 0.8326, 0.1674, 0.7439]], "relaxed_in": "r²SCAN+rVV10", "starting_structure": "a calculated one from the Open Quantum Materials Database"}, "values": {"refractive_index_at_long_wavelengths": 2.53, "electronic_permittivity": 6.4, "refractive_index_at_589_nm": 2.25, "refractive_index_at_589_nm_by_polarisation": {"across c": 2.14, "along c": 2.57}, "birefringence_at_long_wavelengths": 0.388, "birefringence_at_589_nm": 0.429, "abbe_number": null, "onset_of_direct_absorption_at_1_per_μm_eV": 1.71, "onset_above_band_gap_eV": 0.0, "onset_of_direct_absorption_at_10_per_μm_eV": 1.9, "direct_absorption_at_589_nm_per_μm": 11, "efficiency_of_an_ideal_solar_cell_0.5_μm_thick_by_direct_absorption_percent": 28.3}, "ground_state": {"method": "r²SCAN+rVV10", "program": "dft", "energy_above_hull_meV_per_atom": 0, "magnetic_order": "none"}, "notes_on_the_results": {"notes": ["Every transition is moved up by 0.70 eV, which makes the least direct gap 1.71 eV, as in HSE06. That is also its band gap.", "The transition across r²SCAN+rVV10's least direct gap, at M, is weak: its Kane energy 2|p|²/m is 0.10 eV, as a mean over polarisations (0.14 across c and 0.00 along c). The first transition at that point whose mean Kane energy is 1 eV or more lies 2.27 eV higher.", "Some polarisation reaches 1 per μm at 1.71 eV, and at 2.27 eV all of them do, a spread of 0.56 eV. By axis, it is first reached at 1.71 eV across c and 2.27 eV along c. In between, the strongest absorption falls back to 1.8 per μm, at 2.27 eV.", "Up to 9 eV, the mean ε₂, smoothed by 0.1 eV, has 5 peaks, of which the lowest in energy and the most prominent are 3.1 at 2.0 eV, 2.4 at 2.7 eV, 6.8 at 4.8 eV and 6.3 at 7.5 eV.", "Light of 589 nm lies above the direct gap, so the index there is the real part of a complex one, which we haven't tested and which can change fast with the wavelength. The mean index doesn't rise from 656 nm to 486, where it is 2.95 and 2.71, so it has no Abbe number.", "Sunlight (AM1.5G) offers 22.1 mA/cm² above the band gap of 1.71 eV, of which a film 500 nm thick on a mirror, with no reflection at its front, absorbs 21.7. With only the radiative loss of a perfect absorber with that gap, a film's efficiency would be 28.3%.", "The remaining notes are on the crystal's structure and ground state.", "At its size, the gap in r²SCAN+rVV10 is typically 20 to 40% too narrow, by our tests, and can be under half the real one."]}, "run_times": {"this_property": ["HSE06 single point with band energies (11 atoms, 80 k-points, bands at 4 k-points): 53 s on 16 vCPUs (Intel Xeon).", "r²SCAN+rVV10 single point with independent-particle optics (11 atoms, 80 k-points, 109 bands, k·p interpolation between the k-points): 72 s on 4 vCPUs (Intel Xeon).", "r²SCAN+rVV10 single point with independent-particle optics (11 atoms, 80 k-points, 1 k-point for the optics, 32 empty bands): 14 s on 4 vCPUs (AMD EPYC).", "Together these used 20 vCPU-minutes."]}}